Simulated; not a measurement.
{"defect": "a dangling bond on N, backed by two Si", "passivant": "O in place of the N", "place": "2.0 Å into the amorphous SiO₂ from interface 2, Si(001) under nitrided SiO₂", "stack": "nitrided SiO₂ on Si(001)", "series": ["one dangling bond's passivants (at H146, a dangling bond on N, backed by two Si) in a stack of nitrided SiO₂ on Si(001), by the passivant"], "model": "The clean cell has 262 atoms and is 12.2 × 12.2 Å in the plane. It repeats 18 Å of Si and 12 Å of amorphous SiO₂, with no vacuum. In the plane the Si has r²SCAN's lattice constant (a = 5.444 Å). The film is one small, fully bonded network of about 2.3 g/cm³, which stands in for the glass. It has six N atoms near interface 1 and three near interface 2, but its band edges and permittivity are taken as the pure oxide's. The channel's atoms with one, two and three bonds to O or N number 4, 4 and 2 at interface 1, and 4, 6 and 1 at interface 2. The cell is one of 48 networks that were annealed by switching bonds under a model of springs, with five H atoms on chosen sorts of site. The learned potential PET-MAD relaxed the lowest, and r²SCAN chose among eight for a low energy, a clean gap, a small field in the channel and a usual density. The cell was aged until 47 anneals and pushes with PET-MAD proposed nothing that r²SCAN put 0.01 eV lower. r²SCAN then relaxed its atoms and its period. A real interface has many local structures, and this is only one.", "method": "Plane-wave PAW DFT in our DFT code, with waves that fade out about a cutoff of 510 eV and end at 561, the one k-point (¼, ¼, ¼) and 0.01 eV of Gaussian smearing. The meta-GGA r²SCAN and the screened hybrid HSE06 each relaxed all the atoms, at a fixed lattice. The learned potential PET-MAD, which knows no charge, relaxed 11 starts of the bare defect and 15 with the passivant, and proposed their forms. Rough neutral single points, and then the relaxed states' orbitals, suggested which charges could be stable with the Fermi level between about -1.6 and 2.7 eV on HSE06's scale below. No charge past ±4 was tried, nor past ±2 in a cell that differs from the clean one only by an O atom or an added H. r²SCAN relaxed the likeliest forms, and any that were built by rule, with the charge +1, 0 or −1 when bare and +1 or 0 with the passivant. HSE06 relaxed the lowest of them, and further starts. Each charge's lowest state was then solved again with a free spin and a search for lower electronic states. A charge counts only if it stays at the defect, and its periodic images are removed by this study's own solution of Komsa and Pasquarello's model for layered dielectrics. The single points are only of the charges that HSE06 holds. So small a cell can't show a shallow level. A layer's band edges are calculated apart, in the same functional on a k-mesh, and lined up by the potential at its inner atoms. They are the bulk material's, and lack a thin layer's confinement, though a monolayer's are those of the lone sheet. A crystal's have r²SCAN's shift from spin–orbit coupling, which nothing else has, and a glass's lie in the tails of its bands. No energy has vibrations or temperature.", "known_errors": "Against 10 measured activation energies of H₂'s reaction with dangling bonds and of the H's loss, with zero-point terms, HSE06 was 0.35 eV off on average (16% of their size). That missed our marks, but beat predicting no change between like cases. The others' mean misses were: HISS 0.36 eV (17%), r²SCAN 0.39 eV (18%). At the Si and Ge of a channel, its barriers counted from H₂ in the gas were on average 0.33 eV too low (21%), and its energies to free an H atom 0.48 eV too high (18%). Some of the measured barriers count from H₂ dissolved in the oxide, which could move that first error by 0.1 eV (6%) either way. Those are all in Si, SiGe, SiC or SiO₂, and no other material's, passivant's or step's energy was checked. r²SCAN's anharmonic X–H stretches were on average 2.6% from 12 measured ones, some of them on free surfaces. That failed our check, as it did no better between like cases than predicting no change. Against 10 measured levels of dangling bonds at Si and SiC under SiO₂, HSE06 was 0.58 eV off on average (28% of the gap). That failed our check, as it did no better between like cases than predicting no change. On Si its +1/0 levels were on average 0.31 eV too low (28%), and its 0/−1 levels 0.13 eV too high (12%). On SiC those of a C adatom over a second-layer C, which may not be the measured centre, were 2.01 eV too high (62%). Against 46 measured levels of main-group defects in bulk crystals, placed in the middle of such stacks' channels, HSE06 gave a value for 43, and was 0.13 eV off on average (7% of the gap). That missed our marks, but beat predicting no change between like cases. Against 24 measured levels of transition metals placed likewise, HSE06 was 0.18 eV off on average (13% of the gap). That passed our check. Against 9 measured levels in insulators, which are less surely assigned, HSE06 gave a value for 7, and was 0.54 eV off on average (8% of the insulator's calculated gap), mostly too low. That missed our marks, but beat predicting no change between like cases. Against 36 measured valence offsets at insulators, HSE06 was 0.73 eV off on average (36% of their size), mostly too low. That missed our marks, but beat predicting no change between like cases. HSE06's isotropic hyperfine couplings were a median of 22% from 9 measured ones. That missed our marks, but beat predicting no change between like cases. A 4×4 k-mesh moved r²SCAN's formation energies of seven defects by up to 0.03 eV (about 1%) in a stack on Si that is 12 Å wide, and a Si vacancy's by 0.18 eV (about 5%) in one of 11 Å. The search for forms had one round unless the method says two, and it can miss a lower one, above all in a glass. After one round, a harder search put some charge over 0.1 eV lower in r²SCAN in 18 of 70 random defects, by 0.55 eV on average (19% of those formation energies) and up to 1.3. After two, a third round did so in 8 of 50 others, by 0.47 eV on average (23% of those formation energies) and up to 1.0. A state with fewer than two unpaired electrons had our DFT code's light search for lower electronic states, and its standard one lowered none of 180 such states. In 139 defects, VASP's r²SCAN levels on the same structures differed by 0.02 eV on average (0.8% of the first layer's HSE06 gap). In 73 cases drawn at random, a wider search from another seed found a passivated form over 0.1 eV lower in r²SCAN for 21, by up to 3.44 eV (74% of its binding energy). In 69 cases, VASP's r²SCAN binding energy on the same structures differed by 0.03 eV on average (0.5%).", "notes": ["Bare: The defect may have further levels in its own layer's wider gap, since a charge whose orbital lies in the bands of Si can't be kept on it here.", "Bare: At a level outside the gap of Si, one of the two charges would in time give its carrier to those bands. It stays at the defect here, since this thin cell's gap is wider or its own atoms hold it.", "With the passivant: None of the other charges that were tried gave HSE06 a deep level in that range. This cell can't show a shallow level.", "With the passivant: The defect may have further levels in its own layer's wider gap, since a charge whose orbital lies in the bands of Si can't be kept on it here."], "conventions": "Edges, levels and orbitals count from each functional's own valence edge of Si, where that layer comes nearest to the bare defect. A built-in field makes that edge vary with depth, which moves any energy that changes the charge. A binding energy is what it takes to remove the passivant, and a reaction energy is negative where passivation gives energy off. An energy at an edge or at mid-gap has the Fermi level there in Si, and each defect in its lowest held charge. Atoms keep their numbers in the clean stack, added ones follow those, and z runs across the layers. Each near atom is at its periodic image nearest the defect, so a bond may cross the cell's edge. An IAO charge is an atom's charge in our DFT code's intrinsic atomic orbitals.", "band_edges_eV": {"HSE06": {"Si": {"valence": 0.0, "conduction": 1.13}, "amorphous SiO₂": {"valence": -3.78, "conduction": 3.69}}, "HISS": {"Si": {"valence": 0.0, "conduction": 1.41}, "amorphous SiO₂": {"valence": -4.28, "conduction": 4.26}}, "TASK": {"Si": {"valence": 0.0, "conduction": 1.0}, "amorphous SiO₂": {"valence": -3.58, "conduction": 4.91}}, "r²SCAN": {"Si": {"valence": 0.0, "conduction": 0.76}, "amorphous SiO₂": {"valence": -3.2, "conduction": 3.16}}, "G₀W₀ from HSE06, in the bulk crystal, on HSE06's scale, with no like correction to the defect's levels": {"known_error": "G₀W₀'s edges aren't shown to be better than the hybrids'. It has no vertex terms or vibrations, its gap of Si is 1.41 eV, or 26% over the 1.12 measured at room temperature, and a start from r²SCAN made seven crystals' gaps 6 to 15% narrower.", "Si": {"valence": -0.55, "conduction": 0.86}}}, "reaction_energy_at_mid-gap_eV": {"exchanging atoms with O₂ molecules and N₂ molecules": {"HSE06": -4.47, "HISS": -4.74, "r²SCAN": -4.31}}, "effect on the gap of Si": {"bare, it has the charge −1 across the gap, as a fixed charge or an ionised acceptor; with the passivant, it is neutral across the gap": ["HSE06", "r²SCAN"], "bare, it has a deep level in the gap; with the passivant, it is neutral across the gap": ["HISS"]}, "lowest_held_charges_as_the_Fermi_level_rises_through_that_gap": {"bare": {"HSE06": ["−1"], "HISS": ["0", "−1"], "TASK": ["−1"], "r²SCAN": ["−1"]}, "passivated": {"HSE06": ["0"], "HISS": ["0"], "r²SCAN": ["0"]}}, "charge_transition_levels_eV": {"bare": {"0/−1": {"HSE06": -0.24, "HISS": 0.05, "TASK": -0.67}}, "passivated": "No deep level was found."}, "agreement_of_the_functionals": {"all_give_the_reaction_with_the_elements_one_sign": true, "all_give_one_effect_on_the_gap": false}, "bare_at_mid-gap_in_HSE06": [{"charge": "−1", "net_spin_moment_mu_B": 0, "atoms": [{"atom": "N145", "bonds_angstrom": {"Si170": 1.624, "Si167": 1.627}, "bond_angles_degrees": [130.2], "iao_charge": -1.23, "iao_charge_in_the_clean_stack": -1.08}], "largest_move_of_a_host_atom_angstrom": {"within 5 Å": 0.13, "beyond": 0.07}, "localised_orbitals": [{"eV": -0.9, "spin": "both", "filling": 1.0, "share_on_the_near_atoms": 0.63, "largest_shares": {"N145": 0.45}}, {"eV": -0.71, "spin": "both", "filling": 1.0, "share_on_the_near_atoms": 0.46, "largest_shares": {"N145": 0.33}}, {"eV": -0.67, "spin": "both", "filling": 1.0, "share_on_the_near_atoms": 0.43, "largest_shares": {"N145": 0.27}}], "included_correction_for_periodic_images_eV": 0.13}], "passivated_in_HSE06": [{"charge": "0", "net_spin_moment_mu_B": 0, "atoms": [{"atom": "O263", "bonds_angstrom": {"Si167": 1.629, "Si170": 1.631}, "bond_angles_degrees": [134.8], "iao_charge": -0.92}], "new_bonds_angstrom": {"Si167–O263": 1.63, "Si170–O263": 1.63}, "largest_move_of_a_host_atom_angstrom": {"within 5 Å": 0.13, "beyond": 0.05}, "included_correction_for_periodic_images_eV": 0.0, "near_atoms_angstrom": {"O263": [0.0, 0.0, 0.0], "Si167": [1.07, 1.2, -0.27], "Si170": [0.12, -1.6, 0.28], "O257": [2.5, 0.49, -0.42], "O259": [0.01, -2.36, -1.13], "O237": [1.53, -1.85, 1.06], "O261": [0.67, 2.06, -1.59], "O224": [1.19, 2.21, 1.0], "O193": [-1.03, -2.23, 1.21], "O188": [-0.91, 1.51, 2.27], "Si9": [0.61, 2.02, 2.52], "O242": [-3.03, 0.43, 1.21], "O231": [-0.41, -0.97, -3.32], "Si156": [0.39, -2.21, -2.7], "O256": [-2.14, 0.92, -2.66], "Si4": [-2.37, 0.89, 2.62], "Si8": [2.56, -1.44, 2.28]}}], "charges_tried_and_not_held_with_the_passivant": {"HSE06": {"+1": "a hole lay in the stack's own filled states, wholly or in part"}, "r²SCAN": {"+1": "a hole lay in the stack's own filled states, wholly or in part"}}, "run_times": ["r²SCAN relaxation in our DFT code, 7 runs (261 to 262 atoms): 54 to 334 s each on 16 vCPUs (AMD EPYC).", "search of the defect's forms with the learned potential PET-MAD, 2 runs (261 atoms): 152 to 195 s each on 16 vCPUs (AMD EPYC, Intel Xeon).", "r²SCAN single point with a search for lower states in our DFT code, 3 runs (261 to 262 atoms): 112 to 116 s each on 16 vCPUs (AMD EPYC).", "r²SCAN rough single points on the proposed forms in our DFT code, 3 runs (261 atoms): 28 to 71 s each on 16 vCPUs (AMD EPYC).", "HSE06 relaxation in our DFT code, 3 runs (261 to 262 atoms): 17 to 28 s each on one H200.", "HSE06 single point with a search for lower states in our DFT code, 4 runs (261 to 262 atoms): 33 to 53 s each on one H200.", "HSE06 relaxation in our DFT code (261 atoms): 28 s on one H100.", "HISS single point with a search for lower states in our DFT code, 3 runs (261 to 262 atoms): 62 to 87 s each on one H200.", "TASK single point with a search for lower states in our DFT code, 3 runs (261 to 262 atoms): 135 to 449 s each on 16 vCPUs (AMD EPYC).", "HSE06 relaxation in our DFT code, 2 runs (261 atoms): 183 to 684 s each on 16 vCPUs (AMD EPYC).", "HISS single point with a search for lower states in our DFT code (261 atoms): 493 s on 32 vCPUs (AMD EPYC)."]}